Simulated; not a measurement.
{"formula": "Pd3Cu2Au4", "space_group": "C2/m", "property": "relaxed structure and formation energy", "method": {"name": "r²SCAN", "program": "dft", "known_error": "On alloys and other crystals with few anions or none in our tests, it missed measured formation enthalpies by 0.05 eV per atom and volumes by 1.5% on average. Its competing phases and elements may have used any of our builds. Put on one zero, their energies agreed within 0.13 meV per atom in nine of ten, but about one magnetic run in fifty ended in another state."}, "notes": ["A learned potential took the relaxation's first steps, and DFT finished it. No distortion of lower symmetry was looked for, except any that an order of spins or orbitals brings, so the crystal may be unstable against one.", "The values with spin–orbit coupling rest on a further run, with no atom moved. All the others leave it out.", "The hull is built from a list of measured and predicted phases of these elements, in the same method. Most of those were relaxed by a learned potential and then loosely by DFT, which in a few left the potential's cell as it was.", "In our tests the cohesive energies of 22 transition metals missed by 0.4 eV per atom on average, and a compound carries its elements' errors in proportion.", "The states at the Fermi level are averaged over about 0.1 eV.", "A label such as Pd1 counts that element's sites, in the structure's order.", "The formation energy is relative to fcc Pd (ferromagnetic in r²SCAN, unlike the real metal; the moments lower that metal by about 10 meV per Pd atom), fcc Cu and fcc Au.", "Our list of phases has no other structure of this formula, so none was compared."], "values": {"formation_energy_eV_per_atom": -0.104, "energy_above_hull_meV_per_atom": 25, "cohesive_energy_eV_per_atom": 3.86, "band_gap_eV": 0.0, "states_at_fermi_level_per_eV_per_atom": 0.32, "unenhanced_sommerfeld_coefficient_mJ_per_K2_per_mol_of_atoms": 0.75, "density_g_per_cm3": 14.8, "volume_Å3_per_atom": 15.38, "magnetic_order": "none", "formation_energy_with_spin_orbit_eV_per_atom": -0.113, "band_gap_with_spin_orbit_eV": 0.0, "states_at_fermi_level_with_spin_orbit_per_eV_per_atom": 0.34, "dimensions_of_bonding": 3, "is_polar": false, "nearest_neighbours_Å": {"Pd–Au": 2.74, "Cu–Au": 2.75}, "neighbours": {"Pd1": "8 Au (2 at 2.76 and 6 at 2.78 Å) and 4 Cu at 2.84 Å [cuboctahedron]", "Pd2": "6 Au (1 at 2.74, 1 at 2.79 and 4 at 2.81 Å), 3 Cu (1 at 2.76 and 2 at 2.79 Å) and 3 Pd (2 at 2.76 and 1 at 2.80 Å) [cuboctahedron]", "Cu": "7 Au at 2.75 to 2.81 Å and 5 Pd (1 at 2.76, 2 at 2.79 and 2 at 2.84 Å) [cuboctahedron]", "Au1": "6 Pd (1 at 2.74, 1 at 2.76 and 4 at 2.81 Å), 3 Cu (2 at 2.75 and 1 at 2.79 Å) and 3 Au (2 at 2.82 and 1 at 2.84 Å) [cuboctahedron]", "Au2": "4 Pd (3 at 2.78 and 1 at 2.79 Å), 4 Cu (2 at 2.78 and 2 at 2.81 Å) and 4 Au (2 at 2.81 and 2 at 2.82 Å) [cuboctahedron]"}, "shortest_distances_of_other_pairs_Å": {"Cu–Cu": 3.97}, "lowest_mixture_of_other_formulas": [{"formula": "Pd3Cu2Au3", "space_group": "Immm", "share_of_atoms": 0.622, "formation_energy_eV_per_atom": -0.138, "structure_is_from": "OQMD"}, {"formula": "Pd3Au8", "space_group": "C2/m", "share_of_atoms": 0.244, "formation_energy_eV_per_atom": -0.099, "structure_is_from": "Alexandria"}, {"formula": "PdCu2Au", "space_group": "I4/mmm", "share_of_atoms": 0.133, "formation_energy_eV_per_atom": -0.14, "structure_is_from": "OQMD"}], "energy_above_that_mixture_meV_per_atom": 25}, "structure": {"cell": {"a": 8.733, "b": 3.968, "c": 8.359, "beta": 107.07}, "sites": [["Pd", "2a", 0, 0, 0], ["Pd", "4i", 0.3321, 0, 0.4447], ["Cu", "4i", 0.3305, 0, 0.774], ["Au", "4i", 0.0036, 0, 0.3314], ["Au", "4i", 0.3334, 0, 0.1112]], "relaxed_in": "r²SCAN", "before_relaxation": {"source": "a calculated one from the Alexandria database", "space_group": "C2/m", "cell": {"a": 8.819, "b": 4.031, "c": 8.441, "beta": 106.88}, "sites": [["Pd", "2a", 0, 0, 0], ["Pd", "4i", 0.3321, 0, 0.445], ["Cu", "4i", 0.3303, 0, 0.774], ["Au", "4i", 0.0035, 0, 0.3315], ["Au", "4i", 0.3336, 0, 0.1111]]}}, "notes_on_the_results": {"notes": ["No lower state came from starting with parallel spins."]}, "run_times": {"relaxation_and_ground_state": ["The learned potential PET-MAD, first guess at the structure, which DFT may not use (9 atoms): 11 s on 4 vCPUs (AMD EPYC).", "r²SCAN single point, 2 runs (9 atoms): 18 s (240 k-points, light settings) and 21 s (72 k-points, spin-polarised) on 4 vCPUs (Intel Xeon).", "r²SCAN single point, 3 runs (9 atoms): from 8 s (240 k-points, spin-polarised, light settings) to 10 s (640 k-points) on 16 vCPUs, summing to 26 s.", "r²SCAN relaxation, 2 runs (9 atoms): 11 s (640 k-points, 5 steps) and 22 s (288 k-points, 6 steps) on 16 vCPUs.", "r²SCAN single point with band energies (9 atoms, 320 k-points, bands at 451 k-points): 26 s on 16 vCPUs (Intel Xeon).", "r²SCAN single point with density of states (9 atoms, 144 k-points, 1,152-point k-mesh for the density of states): 12 s on 16 vCPUs (Intel Xeon).", "r²SCAN+SOC single point with density of states (9 atoms, 144 k-points, 1,152-point k-mesh for the density of states): 1.7 min on 16 vCPUs (Intel Xeon).", "Together these used 57 vCPU-minutes."]}}